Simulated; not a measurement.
{"formula": "Co4SnSe8", "space_group": "F-43m", "property": "electric field gradients and quadrupole couplings", "method": {"name": "r²SCAN", "program": "dft", "known_error": "In our tests on 74 crystals, 83 quadrupole couplings of various elements lay typically 10% from the measured ones, and within 25% four times in five, though small ones can be far off."}, "notes": ["The gradients are for atoms at rest. Vzz is the tensor's principal value of largest size. A coupling is the size of eQVzz/h, for the isotope's tabulated quadrupole moment Q (Stone, IAEA, INDC(NDS)-0833, 2021). A site's number counts its element's sites in the structure's order.", "Spin–orbit coupling is left out, which can move the gradients at and beside Sn. In our tests it moved some heavy elements' by next to nothing, and Bi's in Bi₂Se₃ by over half.", "The remaining notes are on the crystal's structure and ground state.", "With spin–orbit coupling a gap in r²SCAN is usually too narrow, so it needn't be nearer the real one than the gap without."], "values": {"sites": {"Co": {"Vzz_1e21_V_per_m2": -1.02, "asymmetry": 0.0, "Vzz_axis": "along ⟨111⟩", "isotope": "59Co", "quadrupole_coupling_size_MHz": 10.4, "highest_NQR_line_MHz": 2.23}, "Sn": {"Vzz_1e21_V_per_m2": 0.0}, "Se1": {"Vzz_1e21_V_per_m2": 23.7, "asymmetry": 0.0}, "Se2": {"Vzz_1e21_V_per_m2": -3.72, "asymmetry": 0.0}}}, "structure": {"cell": {"a": 10.283}, "sites": [["Co", "16e", 0.3809, 0.3809, 0.3809], ["Sn", "4a", 0, 0, 0], ["Se", "16e", 0.1432, 0.1432, 0.1432], ["Se", "16e", 0.6081, 0.6081, 0.6081]], "relaxed_in": "r²SCAN", "starting_structure": "a calculated one from the Alexandria database"}, "ground_state": {"method": "r²SCAN", "program": "dft", "energy_above_hull_meV_per_atom": 32, "magnetic_order": "none"}, "notes_on_the_results": {"notes": ["Among the atoms of Co, Vzz lies along 4 different directions.", "By Löwdin's projections, Co's d orbitals hold 7.83 electrons, and dxy + dx²−y² − (dxz + dyz)/2 − dz² is +0.04, with z along the axis of Vzz. These counts move charge from anions to cations, so they compare only between sites with like neighbours, and to about 0.03 electron. A positive imbalance makes Vzz more positive, but uneven p orbitals, which aren't counted, often outweigh it.", "The remaining notes are on the crystal's structure and ground state.", "At its size, the gap in r²SCAN is typically 20 to 40% too narrow, by our tests, and can be under half the real one."]}, "run_times": {"this_property": ["r²SCAN single point with electric field gradients (13 atoms, 5×5×5 k-mesh): 16 s on 4 vCPUs (AMD EPYC).", "r²SCAN single point (13 atoms, 5×5×5 k-mesh): 17 s on 4 vCPUs (AMD EPYC).", "Together these used 2.2 vCPU-minutes."]}}